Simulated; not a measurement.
{"formula": "Zn2NiSeO6", "space_group": "C2/c", "property": "magnetic ground state among collinear orders", "method": {"name": "r²SCAN+U (U = 2.4 eV on Ni)", "program": "dft", "known_error": "On oxides and halides with a U in our tests, it told rightly whether a magnet has a net moment or is an antiferromagnet in 158 of 184, missed measured ordered moments by 0.3 μB on average, and gave an order to 10 of 11 that really have none. Its competing phases and elements may have used one too. Put on one zero, their energies agreed within 0.13 meV per atom in nine of ten, but about one magnetic run in fifty ended in another state."}, "notes": ["The moments are spins alone, and a site's is that within a sphere whose radius is about 0.4 of its atom's shortest bond.", "A label such as O1 counts that element's sites, in the structure's order.", "In our tests on oxides of divalent Mn or Ni, the gap in r²SCAN with a U was mostly too narrow, by up to 1.8 eV."], "caution": "Some of these results are doubtful; see the notes after them.", "structure": {"cell": {"a": 9.399, "b": 8.744, "c": 5.152, "beta": 96.38}, "sites": [["Zn", "8f", 0.1832, 0.0987, 0.2902], ["Ni", "4e", 0, 0.4155, 0.25], ["Se", "4e", 0, 0.76, 0.25], ["O", "8f", 0.1024, 0.2556, 0.061], ["O", "8f", 0.1089, 0.3994, 0.6245], ["O", "8f", 0.1202, 0.1017, 0.6419]], "relaxed_in": "r²SCAN+U (U = 2.4 eV on Ni)", "starting_structure": "a calculated one from the Alexandria database"}, "values": {"magnetic_order": "ferromagnetic", "kind_of_order_is_decided_in_this_method": false, "net_moment_μB_per_formula_unit": 2.0, "magnetisation_T": 0.22, "site_moments_μB": {"Ni": 1.68, "O1": 0.04, "O2": 0.08}, "list_of_orders": [{"order": "spins opposed in none of the Ni–Ni pairs at 2.97 Å, half at 5.87 Å and half at 6.42 Å", "energy_meV_per_magnetic_atom": -0.2}, {"order": "spins opposed in none of the Ni–Ni pairs at 2.97 Å, all at 5.87 Å and all at 6.42 Å", "energy_meV_per_magnetic_atom": -0.2}, {"order": "parallel spins", "energy_meV_per_magnetic_atom": 0}, {"order": "spins opposed in half of the Ni–Ni pairs at 2.97 Å, all at 5.87 Å and half at 6.42 Å", "energy_meV_per_magnetic_atom": 1.9}, {"order": "spins opposed in all of the Ni–Ni pairs at 2.97 Å, all at 5.87 Å and none at 6.42 Å", "energy_meV_per_magnetic_atom": 4.1}]}, "ground_state": {"method": "r²SCAN+U", "program": "dft", "energy_above_hull_meV_per_atom": 35}, "notes_on_the_results": {"notes": ["By their coarse meshes of k-points, the list's energies can be several meV off.", "The magnetic order is undecided, since the lowest states are too close to rank with confidence. One of them has opposed spins and no net moment, and the values are for another.", "No state is clearly lower than this one, of those found from 11 collinear starts. The list's distances and energies, per Ni, are from rougher runs with fewer k-points, on the structure relaxed from parallel spins. With the full k-points, and relaxed only where that promised a gain, the best other state lies 0.2 meV per Ni lower. That is so slight that parallel spins are shown by convention. The gap depends on the order: in r²SCAN+U and on the same k-points, another state, with opposed spins and no net moment, has a gap that is 0.14 eV wider. The list leaves out further states, from +2.0 up."]}}